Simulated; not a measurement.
{"material": "amorphous Ta₀.₉Sm₀.₁O₂.₄ on GaN", "family": "amorphous insulators on GaN and silicon carbide", "design": {"channel": "GaN", "host": "Ta", "guest": "Sm", "share": 0.1, "nitrogen": 0}, "what": "one cell of amorphous Ta₀.₉Sm₀.₁O₂.₄", "formula": "Sm3Ta27O72", "method": "Quenched from the melt with the learned potential PET-MAD, which also gave the vibrations, and relaxed with its cell in r²SCAN (our DFT code). The gap with vibrations is from one snapshot, so its difference from the gap at rest is noisy. A gap is at Γ. It passes over one filled level for every 20 anions, and up to as many empty ones that are spread over fewer than ten atoms. The optical permittivity is from r²SCAN in VASP.", "check_against_measurements": {"summary": "Barriers for holes were compared with 18 photoemission values from three groups, mostly of simple oxides on GaN. A change of insulator within one group's values was 0.63 eV off, against 1.03 eV for predicting no change, but among the metal oxides alone it was hardly better than predicting no change. Barriers for electrons failed the same check (1.6 eV off, no better than no change), and oxynitrides, the interface's own dipole and the other properties are unchecked.", "properties": {"barrier for holes": {"bar": "missed, with an error in a change of 0.63 eV, where 0.5 was allowed and predicting no change gives 1.03", "least_change_taken_as_resolved": "0.65 eV"}}, "failed": {"barrier for electrons": "an error in a change of 1.63 eV, against a bar of 0.50 and 1.60 for predicting no change"}}, "known_limit": "Against 12 measured cases on GaN and SiC, ten of this method's conduction edges were within about 0.8 eV, as often high as low. MgO's was about 3 eV too low, and that of an oxide of Al and Ti 1.5 eV too high. So a change in the barrier for electrons between insulators was no better than predicting none. Where our DFT code holds a lanthanide's 4f shell in the core, it uses pslibrary's PAW files with an added f projector. That projector was set by agreement with VASP, so a repeat in VASP isn't wholly independent.", "caveats": ["The learned potential treated Sm as Y. DFT has Sm with its 4f shell in the core, so the edges leave out any 4f levels.", "By our own rule, a cell is partly crystallised if its cations' strongest Bragg peak is over half a perfect crystal's. Glassy ones have 0.15 to 0.4 of it, and some lie between.", "The hybrid's gaps of these glasses can miss those of real films by about 2 eV either way. Silica's is 9.9 eV against a measured 8.9 (Afanas'ev and Stesmans, 2000), and MgO's barriers on GaN are 2.3 eV for holes and 0.1 for electrons, against a measured 1.2 and 2.8 (Supardan and colleagues, 2019)."], "quench_ps": 13.8, "partly_crystallised": false, "density_g_cm3": 6.952, "optical_permittivity_zz": 3.809, "gap_ev": {"r2scan": 4.029, "hse06": 5.074, "dielectric_dependent_pbe0": 5.956, "dielectric_dependent_pbe0_with_vibrations": 5.797}, "cations": {"Sm": {"anions_around": 7.0, "median_bond_angstrom": 2.375}, "Ta": {"anions_around": 5.556, "median_bond_angstrom": 1.963}}, "largest_force_left_ev_angstrom": 0.062, "structure_from_learned_potential": {"lattice_angstrom": [[11.573, 0.0, 0.0], [0.0, 11.573, 0.0], [0.0, 0.0, 11.573]], "sites_fractional": [["O", 0.3903, 0.8215, 0.5154], ["Ta", 0.0969, 0.2435, 0.1952], ["Ta", 0.8293, 0.1167, 0.5139], ["Ta", 0.9448, 0.7006, 0.8921], ["O", 0.9869, 0.0527, 0.7192], ["O", 0.0671, 0.2705, 0.8057], ["O", 0.1255, 0.3013, 0.3564], ["Ta", 0.779, 0.1805, 0.992], ["Ta", 0.8227, 0.6338, 0.4258], ["O", 0.3505, 0.8155, 0.0667], ["O", 0.534, 0.6661, 0.3935], ["O", 0.7107, 0.5034, 0.3908], ["Ta", 0.8633, 0.9853, 0.8001], ["Ta", 0.272, 0.4493, 0.0922], ["O", 0.5606, 0.191, 0.401], ["O", 0.7524, 0.0622, 0.3954], ["O", 0.4277, 0.4037, 0.0528], ["O", 0.3363, 0.2711, 0.4638], ["Ta", 0.4773, 0.6064, 0.7914], ["O", 0.3791, 0.5087, 0.4688], ["Ta", 0.2683, 0.4105, 0.4073], ["Sm", 0.2823, 0.8344, 0.6679], ["O", 0.7635, 0.7008, 0.2818], ["O", 0.2667, 0.4746, 0.2563], ["O", 0.947, 0.7471, 0.418], ["O", 0.3753, 0.0754, 0.3], ["O", 0.4612, 0.443, 0.8115], ["O", 0.2488, 0.0374, 0.0793], ["O", 0.8384, 0.517, 0.1755], ["Ta", 0.3726, 0.1192, 0.133], ["O", 0.0936, 0.2076, 0.0253], ["O", 0.9542, 0.4089, 0.6316], ["Ta", 0.9848, 0.8588, 0.5282], ["O", 0.7401, 0.4226, 0.7561], ["O", 0.4979, 0.9351, 0.8731], ["O", 0.3986, 0.185, 0.9722], ["O", 0.9626, 0.0148, 0.4871], ["Ta", 0.0838, 0.0326, 0.0254], ["O", 0.2681, 0.2562, 0.1712], ["O", 0.7183, 0.2324, 0.5981], ["O", 0.7938, 0.6533, 0.8063], ["O", 0.7551, 0.0988, 0.1228], ["Ta", 0.2078, 0.7569, 0.0006], ["O", 0.7033, 0.3249, 0.2353], ["O", 0.9442, 0.3017, 0.2202], ["O", 0.1492, 0.0493, 0.8762], ["Ta", 0.0307, 0.3376, 0.5043], ["O", 0.6274, 0.5301, 0.1018], ["O", 0.564, 0.4211, 0.5624], ["Sm", 0.6217, 0.0748, 0.2553], ["O", 0.5578, 0.9299, 0.3669], ["O", 0.0721, 0.6582, 0.9802], ["Ta", 0.6302, 0.3333, 0.6795], ["O", 0.7769, 0.0315, 0.6474], ["O", 0.506, 0.4316, 0.2836], ["O", 0.5936, 0.8587, 0.6305], ["O", 0.2734, 0.6001, 0.0451], ["O", 0.8931, 0.2621, 0.4461], ["O", 0.8221, 0.6053, 0.5944], ["Ta", 0.4968, 0.8548, 0.011], ["O", 0.6575, 0.2932, 0.0038], ["O", 0.1019, 0.8713, 0.0584], ["O", 0.1516, 0.4581, 0.5058], ["O", 0.952, 0.4758, 0.8804], ["O", 0.126, 0.8154, 0.5733], ["Ta", 0.4259, 0.1346, 0.4473], ["Ta", 0.837, 0.4046, 0.2827], ["Ta", 0.3783, 0.298, 0.8624], ["O", 0.2312, 0.7987, 0.8546], ["O", 0.8392, 0.6948, 0.0229], ["O", 0.8976, 0.2882, 0.9849], ["Ta", 0.5753, 0.3668, 0.1303], ["O", 0.0936, 0.2187, 0.5844], ["O", 0.6258, 0.7839, 0.0915], ["Ta", 0.7264, 0.6562, 0.1296], ["O", 0.3555, 0.6588, 0.7134], ["Ta", 0.5398, 0.5071, 0.4173], ["O", 0.9998, 0.6365, 0.7474], ["O", 0.7313, 0.8735, 0.7972], ["Ta", 0.1448, 0.1261, 0.7282], ["O", 0.8823, 0.8311, 0.6475], ["O", 0.2867, 0.2273, 0.7552], ["Ta", 0.5411, 0.8158, 0.4722], ["O", 0.4943, 0.7008, 0.9187], ["O", 0.7135, 0.7498, 0.5002], ["O", 0.7374, 0.0987, 0.8532], ["O", 0.1064, 0.407, 0.0979], ["O", 0.2404, 0.3782, 0.9288], ["O", 0.5308, 0.2355, 0.7674], ["Ta", 0.0461, 0.3505, 0.9377], ["O", 0.4658, 0.0618, 0.5845], ["O", 0.059, 0.0873, 0.1929], ["O", 0.9222, 0.052, 0.9543], ["Ta", 0.7249, 0.7527, 0.6774], ["Ta", 0.8847, 0.5167, 0.729], ["Sm", 0.5869, 0.0278, 0.7309], ["O", 0.2299, 0.0181, 0.6532], ["O", 0.926, 0.4973, 0.4015], ["O", 0.5114, 0.2191, 0.1718], ["O", 0.4961, 0.9966, 0.108], ["O", 0.6004, 0.6389, 0.6912], ["O", 0.9559, 0.8558, 0.8612]]}, "structure_after_r2scan": {"lattice_angstrom": [[11.831, 0.127, 0.117], [0.127, 11.463, 0.201], [0.117, 0.201, 11.434]], "sites_fractional": [["O", 0.3946, 0.8045, 0.5025], ["Ta", 0.1011, 0.246, 0.198], ["Ta", 0.8407, 0.1246, 0.5232], ["Ta", 0.9526, 0.6934, 0.8869], ["O", 0.9727, 0.0777, 0.7207], ["O", 0.0715, 0.296, 0.8086], ["O", 0.1227, 0.3142, 0.3527], ["Ta", 0.7835, 0.1687, 0.9971], ["Ta", 0.8227, 0.6324, 0.4214], ["O", 0.3493, 0.8099, 0.0753], ["O", 0.5433, 0.6608, 0.3853], ["O", 0.7154, 0.4953, 0.3951], ["Ta", 0.8632, 0.9874, 0.8023], ["Ta", 0.2782, 0.4447, 0.0856], ["O", 0.5389, 0.1808, 0.4289], ["O", 0.7531, 0.0833, 0.4113], ["O", 0.4373, 0.4122, 0.058], ["O", 0.3182, 0.2656, 0.4703], ["Ta", 0.4805, 0.6047, 0.7951], ["O", 0.3849, 0.4995, 0.4646], ["Ta", 0.2674, 0.4139, 0.409], ["Sm", 0.2943, 0.8595, 0.6584], ["O", 0.7672, 0.6974, 0.2759], ["O", 0.2741, 0.4715, 0.2526], ["O", 0.9478, 0.7383, 0.4177], ["O", 0.3657, 0.0753, 0.3052], ["O", 0.4734, 0.4344, 0.8023], ["O", 0.2505, 0.042, 0.0735], ["O", 0.8339, 0.5064, 0.1812], ["Ta", 0.3754, 0.1139, 0.1313], ["O", 0.0871, 0.2118, 0.0262], ["O", 0.9445, 0.4141, 0.6333], ["Ta", 0.9898, 0.853, 0.5222], ["O", 0.7369, 0.4223, 0.7723], ["O", 0.4984, 0.9278, 0.8778], ["O", 0.4048, 0.1841, 0.9687], ["O", 0.9625, 0.0126, 0.4844], ["Ta", 0.0889, 0.036, 0.0274], ["O", 0.2663, 0.2583, 0.1614], ["O", 0.7312, 0.2444, 0.6099], ["O", 0.7941, 0.6578, 0.8066], ["O", 0.7641, 0.0867, 0.1324], ["Ta", 0.214, 0.76, 0.9984], ["O", 0.7042, 0.3092, 0.24], ["O", 0.9459, 0.2987, 0.214], ["O", 0.1409, 0.0567, 0.8714], ["Ta", 0.0225, 0.3631, 0.4969], ["O", 0.639, 0.5214, 0.0902], ["O", 0.5697, 0.4251, 0.5683], ["Sm", 0.6242, 0.0866, 0.2669], ["O", 0.5598, 0.9281, 0.3644], ["O", 0.0817, 0.6645, 0.9717], ["Ta", 0.6321, 0.3371, 0.6898], ["O", 0.7772, 0.0331, 0.6501], ["O", 0.5189, 0.4271, 0.2818], ["O", 0.5929, 0.8563, 0.6242], ["O", 0.2762, 0.5983, 0.0356], ["O", 0.8923, 0.2744, 0.44], ["O", 0.8164, 0.6035, 0.5963], ["Ta", 0.4949, 0.8441, 0.0173], ["O", 0.6593, 0.2806, 0.0071], ["O", 0.1068, 0.8726, 0.0599], ["O", 0.1492, 0.4705, 0.5023], ["O", 0.9385, 0.4927, 0.8958], ["O", 0.1287, 0.8197, 0.575], ["Ta", 0.4028, 0.1234, 0.4579], ["Ta", 0.8321, 0.3871, 0.2897], ["Ta", 0.3796, 0.2913, 0.8483], ["O", 0.2427, 0.8137, 0.854], ["O", 0.8469, 0.6911, 0.022], ["O", 0.8897, 0.2882, 0.9793], ["Ta", 0.5773, 0.3649, 0.1272], ["O", 0.0785, 0.2364, 0.5822], ["O", 0.6262, 0.7742, 0.0911], ["Ta", 0.7333, 0.6472, 0.1245], ["O", 0.3648, 0.6667, 0.7175], ["Ta", 0.5451, 0.5016, 0.4158], ["O", 0.9963, 0.6305, 0.7402], ["O", 0.7313, 0.8745, 0.7923], ["Ta", 0.1334, 0.1448, 0.7228], ["O", 0.8819, 0.829, 0.6385], ["O", 0.2831, 0.2251, 0.7468], ["Ta", 0.5446, 0.8081, 0.4682], ["O", 0.4916, 0.6924, 0.9271], ["O", 0.7152, 0.7493, 0.4935], ["O", 0.7353, 0.0908, 0.8627], ["O", 0.1106, 0.4119, 0.0891], ["O", 0.264, 0.3804, 0.9243], ["O", 0.53, 0.2251, 0.7569], ["Ta", 0.03, 0.3574, 0.9468], ["O", 0.4283, 0.0295, 0.5941], ["O", 0.0699, 0.0879, 0.2004], ["O", 0.9242, 0.0504, 0.9583], ["Ta", 0.7273, 0.7547, 0.6748], ["Ta", 0.8727, 0.5163, 0.7355], ["Sm", 0.5859, 0.024, 0.7287], ["O", 0.2024, 0.0377, 0.6327], ["O", 0.9275, 0.4939, 0.3998], ["O", 0.5032, 0.2188, 0.1747], ["O", 0.4905, 0.9904, 0.1117], ["O", 0.604, 0.6418, 0.6978], ["O", 0.9545, 0.8538, 0.8539]]}, "run_times": ["r²SCAN and HSE06 on the channel's crystal in our DFT code (4 atoms): 11 s on 16 vCPUs (Intel Xeon).", "melt, quench and vibrations of the glass with PET-MAD, 6 runs (102 atoms): 1,715 to 2,418 s each on 4 vCPUs (AMD EPYC).", "r²SCAN relaxation of the glass in our DFT code, 6 runs (102 atoms): 250 to 516 s each on 16 vCPUs (AMD EPYC, Intel Xeon).", "levels of the glass in our DFT code, once with HSE06 and twice with dielectric-dependent PBE0, 6 runs (102 atoms): 305 to 469 s each on 16 vCPUs (AMD EPYC, Intel Xeon).", "melt and quench of the insulator on the channel with PET-MAD, 10 runs (279 atoms): 1,454 to 2,737 s each on 16 vCPUs (AMD EPYC).", "r²SCAN relaxation of the stack in our DFT code, 10 runs (369 atoms): 457 to 1,137 s each on 16 vCPUs (Intel Xeon)."]}